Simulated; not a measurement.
{"material": "ScAg on AlGaSb₂(001)", "family": "metallic compounds on III–V and II–VI semiconductors", "design": {"semiconductor": "AlGaSb2", "face": "(001)", "contact": "ScAg"}, "name": "ScAg on AlGaSb₂(001)", "semiconductor": "AlGaSb2", "semiconductor_face": "(001)", "contact": "ScAg", "contact_structure": "relaxed from COD 1509537", "contact_space_group": "Pm-3m", "spin": "none, so any magnetic order is left out", "terminating_element": null, "segregated_element": null, "method": "Periodic cells of alternating semiconductor and contact, each with two interfaces and its own orientation of the contact, which takes the strain. The learned potential PET-MAD chose each cell's endings and arrangement. Our DFT code then relaxed all but the semiconductor's middle in r²SCAN (PAW, 480 eV). A barrier joins r²SCAN's Fermi level to the bulk's HSE06 band edges through the electrostatic potential in that middle, with spin–orbit coupling in the valence edge. It and the interface energy are means of the cell's two interfaces. The interface energy is against the bulk semiconductor and the strained contact, whose strain energy is the learned potential's, at the chemical potentials given, which are in the middle of any range that is left free, and against the pure element for any added atoms. That with no reservoir has each cell at the potentials that favour it least, of those that the two crystals allow with the difference between the two mixed elements held as given. A relaxation has settled once its forces are under 0.12 eV/Å and the next step promises under 0.03 eV, or once they are under 0.35 eV/Å and two steps have gained under 0.03 eV.", "check_against_measurements": {"summary": "This method failed its comparison with measurements on such contacts. Against 47 published barriers of cleanly laid contacts on III–V crystals, nearly all pure metals and two on an antimony-covered face, it was 0.30 eV off (root mean square), and 0.19 eV too low on average. The difference between two contacts on one crystal was 0.22 eV off, which is worse than the 0.17 eV of predicting none, though the difference between two semiconductors under one metal did beat that. These compounds, the ordered alloys and interface energies are unchecked. So these values are this method's, and aren't known to be a real contact's.", "properties": {}}, "notes": ["every interface is clean and at 0 K; the search lets the outer 3 to 4 Å of each crystal mix, which for a reactive metal can take up most or all of the contact, as that may be only 11 Å thick", "the search is short and can miss the lowest arrangement, and the barriers have no image lowering or band bending", "the k-mesh is shifted to leave out the zone's centre, so states at a band's very edge aren't sampled; a negative barrier means that the Fermi level lies in the band, and its size is rough", "VASP supplied the band edges' small steps from the k-mesh to the true extrema, and the spin–orbit shift", "the two mixed elements' chemical potentials differ as the energies of formation of AlSb and GaSb do, or as nearly as the contact allows", "AlGaSb₂ is an ordered crystal, which stands for the alloy with equal parts", "a parent compound's calculated gap is 0.2 to 0.4 eV too narrow, so this crystal's is probably narrower than the real alloy's"], "caution": "Some of these results are doubtful; see the notes after them.", "electron_barrier_eV": 0.19, "hole_barrier_eV": 0.66, "hse06_band_gap_eV": 0.85, "interface_energy_J_per_m2": -0.21, "interface_energy_with_no_reservoir_J_per_m2": 0.05, "values_are": "means over the cells", "cells_without_a_result": 0, "barrier_standard_error_eV": 0.07, "barrier_standard_error_is": "from the difference between a cell's two interfaces", "chemical_potentials_against_the_elements_eV": {"Al": -0.3, "Ga": -0.23, "Sb": -0.23, "Sc": -0.29, "Ag": -0.29}, "cells": [{"contact_face": "(100)", "contact_strains_percent": [0.9, 0.9], "area_angstrom2": 95.0, "formula": "Ag32Al21Ga21Sb46Sc41", "electron_barrier_eV": 0.28, "hole_barrier_eV": 0.56, "interface_energy_J_per_m2": -0.16, "depth_of_the_deepest_atom_whose_bonding_differs_from_the_bulks_angstrom": 4.7, "k_mesh": [4, 4, 1], "largest_force_eV_per_angstrom": 0.086, "relaxation_settled": true, "thickest_mixed_layer_angstrom": 4.8, "contact_atoms": 73, "contact_atoms_over_3.6_angstrom_from_the_semiconductors": 39, "structure_from_the_learned_potential": {"lattice_angstrom": [[4.358, 8.716, 0.0], [-8.716, 4.358, 0.0], [1.362, -3.71, 41.911]], "species": ["Ag", "Ag", "Ag", "Ag", "Ag", "Ag", "Ag", "Ag", "Sb", "Sc", "Sc", "Sc", "Sc", "Sc", "Sc", "Sc", "Sb", "Sb", "Sb", "Ga", "Sb", "Sb", "Al", "Al", "Al", "Al", "Al", "Sc", "Sb", "Sb", "Sb", "Sb", "Sb", "Ga", "Ga", "Ga", "Ga", "Ga", "Sb", "Sb", "Sb", "Sb", "Sb", "Al", "Al", "Al", "Al", "Al", "Sb", "Sb", "Sb", "Sb", "Sb", "Ga", "Ga", "Ga", "Ga", "Ga", "Sb", "Sb", "Sb", "Sb", "Sb", "Al", "Al", "Al", "Al", "Al", "Sb", "Sb", "Sb", "Sb", "Sb", "Ga", "Ga", "Ga", "Ga", "Ga", "Sb", "Sb", "Sb", "Sb", "Sb", "Al", "Al", "Al", "Al", "Al", "Sb", "Sb", "Sb", "Sb", "Sb", "Sc", "Ga", "Sc", "Ga", "Ga", "Al", "Ga", "Ga", "Sb", "Sb", "Sb", "Sb", "Sc", "Sc", "Sc", "Sc", "Sc", "Sc", "Sc", "Sb", "Ag", "Ag", "Ag", "Ag", "Ag", "Ag", "Ag", "Ag", "Sc", "Sc", "Sc", "Sc", "Sc", "Sc", "Sc", "Sc", "Ag", "Ag", "Ag", "Ag", "Ag", "Ag", "Ag", "Ag", "Sc", "Sc", "Sc", "Sc", "Sc", "Sc", "Sc", "Sc", "Ag", "Ag", "Ag", "Ag", "Ag", "Ag", "Ag", "Ag", "Sc", "Sc", "Sc", "Sc", "Sc", "Sc", "Sc", "Sc"], "cartesian_positions_angstrom": [[0.222, 10.785, -16.039], [-0.537, 3.193, -16.019], [-5.242, 5.544, -16.035], [-1.801, 6.75, -16.018], [-6.132, 8.691, -15.862], [1.456, 7.731, -15.882], [-3.049, 9.623, -15.711], [-8.593, 4.499, -15.691], [-2.832, 4.405, -14.651], [-6.206, 3.277, -14.314], [0.119, 5.451, -14.137], [-0.696, 8.677, -14.097], [-7.202, 6.629, -14.045], [-5.254, 10.891, -13.992], [-2.081, 1.65, -13.91], [-3.71, 7.172, -13.7], [-8.549, 4.54, -12.776], [-2.86, 9.817, -12.557], [-5.082, 5.016, -12.278], [-1.164, 3.891, -12.307], [-6.392, 8.704, -12.288], [1.294, 8.032, -12.222], [-4.512, 2.28, -12.138], [-1.269, 6.521, -11.831], [-2.055, 1.88, -10.909], [-6.411, 6.57, -10.584], [2.306, 6.318, -10.438], [-2.102, 8.754, -9.93], [0.05, 10.889, -9.356], [-0.083, 6.422, -9.254], [0.022, 2.095, -9.232], [-4.143, 6.715, -9.223], [-4.094, 10.903, -9.229], [-4.336, 4.443, -7.753], [-4.395, 8.792, -7.631], [0.019, -0.056, -7.662], [-0.039, 4.27, -7.676], [0.037, 8.68, -7.728], [-6.537, 4.358, -6.152], [2.179, 4.358, -6.152], [2.179, 8.716, -6.152], [-2.179, 4.358, -6.152], [-2.179, 8.716, -6.152], [-2.179, 10.896, -4.608], [-6.537, 6.537, -4.608], [2.179, 6.537, -4.608], [-2.179, 2.179, -4.608], [-2.179, 6.537, -4.608], [-4.358, 2.179, -3.064], [-4.358, 6.537, -3.064], [-4.358, 10.896, -3.064], [0.0, 2.179, -3.064], [0.0, 6.537, -3.064], [-4.358, 4.358, -1.532], [-4.358, 8.716, -1.532], [0.0, 0.0, -1.532], [0.0, 4.358, -1.532], [0.0, 8.716, -1.532], [-6.537, 4.358, 0.0], [2.179, 4.358, 0.0], [2.179, 8.716, 0.0], [-2.179, 4.358, 0.0], [-2.179, 8.716, 0.0], [-2.179, 10.896, 1.544], [-6.537, 6.537, 1.544], [2.179, 6.537, 1.544], [-2.179, 2.179, 1.544], [-2.179, 6.537, 1.544], [-4.358, 2.179, 3.088], [-4.358, 6.537, 3.088], [-4.358, 10.896, 3.088], [0.0, 2.179, 3.088], [0.0, 6.537, 3.088], [-4.358, 4.358, 4.62], [-4.358, 8.716, 4.62], [0.0, 0.0, 4.62], [0.0, 4.358, 4.62], [0.0, 8.716, 4.62], [-6.537, 4.358, 6.152], [2.179, 4.358, 6.152], [2.179, 8.716, 6.152], [-2.179, 4.358, 6.152], [-2.179, 8.716, 6.152], [-2.196, 10.91, 7.76], [-6.53, 6.532, 7.685], [2.112, 6.518, 7.687], [-2.079, 2.156, 7.645], [-2.153, 6.574, 7.667], [-4.473, 11.161, 9.233], [0.16, 10.715, 9.234], [-4.347, 6.452, 9.241], [0.023, 2.153, 9.323], [-0.054, 6.74, 9.405], [-2.322, 4.365, 9.733], [-4.289, 8.839, 10.412], [2.543, 8.973, 10.603], [0.412, 4.476, 10.821], [-3.708, 2.339, 11.867], [-1.598, 6.27, 12.077], [-1.232, 3.065, 12.192], [-4.018, 4.944, 12.118], [-6.12, 8.124, 12.244], [-2.449, 9.092, 12.296], [1.552, 7.232, 12.664], [-3.736, 12.722, 12.63], [-5.622, 2.979, 13.826], [-4.808, 10.301, 13.884], [0.292, 4.891, 13.935], [-1.717, 1.021, 13.999], [-6.987, 6.155, 14.041], [-0.534, 8.33, 14.145], [-3.676, 6.905, 14.112], [-2.651, 3.981, 14.596], [-3.807, 12.606, 15.613], [1.771, 7.179, 15.654], [-5.966, 8.291, 15.812], [-2.665, 9.428, 15.819], [-0.298, 2.77, 15.989], [-1.47, 6.281, 16.006], [0.487, 10.373, 15.981], [-5.051, 5.076, 15.989], [-4.85, 10.493, 17.486], [-3.785, 7.294, 17.531], [-0.469, 8.303, 17.568], [0.702, 5.084, 17.522], [-7.042, 6.092, 17.572], [-1.699, 11.554, 17.515], [-2.656, 3.949, 17.546], [2.816, 9.28, 17.507], [-3.762, 12.64, 19.312], [-2.69, 9.398, 19.278], [0.607, 10.529, 19.134], [1.688, 7.205, 19.301], [-5.936, 8.308, 19.252], [-4.811, 5.003, 19.174], [-1.592, 6.088, 19.197], [-0.515, 2.88, 19.142], [-4.87, 10.495, 20.931], [-3.772, 7.178, 20.931], [-0.475, 8.314, 20.923], [0.584, 5.007, 20.931], [-7.039, 6.124, 20.931], [-1.542, 11.576, 20.929], [-2.66, 3.908, 20.953], [2.775, 9.424, 20.897], [-3.754, 12.7, 22.663], [-2.695, 9.378, 22.508], [0.639, 10.427, 22.698], [1.673, 7.257, 22.664], [-5.931, 8.285, 22.624], [-4.861, 5.047, 22.635], [-1.596, 6.129, 22.551], [-0.47, 2.8, 22.725], [-4.813, 10.427, 24.294], [-3.72, 7.228, 24.399], [-0.635, 8.266, 24.315], [0.576, 5.058, 24.306], [-6.914, 6.152, 24.376], [-1.57, 11.517, 24.301], [-2.688, 4.002, 24.302], [2.795, 9.366, 24.312]]}, "structure_relaxed_in_r2scan": {"lattice_angstrom": [[4.358, 8.716, 0.0], [-8.716, 4.358, 0.0], [1.358, -3.72, 41.864]], "species": ["Ag", "Ag", "Ag", "Ag", "Ag", "Ag", "Ag", "Ag", "Sb", "Sc", "Sc", "Sc", "Sc", "Sc", "Sc", "Sc", "Sb", "Sb", "Sb", "Ga", "Sb", "Sb", "Al", "Al", "Al", "Al", "Al", "Sc", "Sb", "Sb", "Sb", "Sb", "Sb", "Ga", "Ga", "Ga", "Ga", "Ga", "Sb", "Sb", "Sb", "Sb", "Sb", "Al", "Al", "Al", "Al", "Al", "Sb", "Sb", "Sb", "Sb", "Sb", "Ga", "Ga", "Ga", "Ga", "Ga", "Sb", "Sb", "Sb", "Sb", "Sb", "Al", "Al", "Al", "Al", "Al", "Sb", "Sb", "Sb", "Sb", "Sb", "Ga", "Ga", "Ga", "Ga", "Ga", "Sb", "Sb", "Sb", "Sb", "Sb", "Al", "Al", "Al", "Al", "Al", "Sb", "Sb", "Sb", "Sb", "Sb", "Sc", "Ga", "Sc", "Ga", "Ga", "Al", "Ga", "Ga", "Sb", "Sb", "Sb", "Sb", "Sc", "Sc", "Sc", "Sc", "Sc", "Sc", "Sc", "Sb", "Ag", "Ag", "Ag", "Ag", "Ag", "Ag", "Ag", "Ag", "Sc", "Sc", "Sc", "Sc", "Sc", "Sc", "Sc", "Sc", "Ag", "Ag", "Ag", "Ag", "Ag", "Ag", "Ag", "Ag", "Sc", "Sc", "Sc", "Sc", "Sc", "Sc", "Sc", "Sc", "Ag", "Ag", "Ag", "Ag", "Ag", "Ag", "Ag", "Ag", "Sc", "Sc", "Sc", "Sc", "Sc", "Sc", "Sc", "Sc"], "cartesian_positions_angstrom": [[0.232, 10.815, -16.04], [-0.551, 3.198, -16.012], [-5.223, 5.586, -16.023], [-1.79, 6.761, -16.002], [-6.108, 8.672, -15.87], [1.45, 7.722, -15.864], [-3.078, 9.584, -15.7], [-8.635, 4.515, -15.644], [-2.832, 4.452, -14.616], [-6.23, 3.288, -14.327], [0.166, 5.451, -14.157], [-0.695, 8.694, -14.102], [-7.26, 6.614, -14.004], [-5.254, 10.913, -13.966], [-2.095, 1.667, -13.927], [-3.761, 7.22, -13.732], [-8.605, 4.536, -12.625], [-2.861, 9.868, -12.591], [-5.107, 5.023, -12.295], [-1.059, 3.846, -12.371], [-6.361, 8.704, -12.28], [1.287, 8.07, -12.224], [-4.514, 2.272, -12.161], [-1.321, 6.495, -11.867], [-1.968, 1.854, -10.96], [-6.379, 6.586, -10.568], [2.29, 6.33, -10.46], [-2.087, 8.732, -10.081], [0.09, 10.868, -9.382], [-0.093, 6.406, -9.266], [0.052, 2.11, -9.205], [-4.118, 6.7, -9.189], [-4.095, 10.886, -9.244], [-4.338, 4.417, -7.763], [-4.393, 8.794, -7.624], [0.022, -0.07, -7.67], [-0.034, 4.278, -7.662], [0.034, 8.662, -7.732], [-6.537, 4.358, -6.152], [2.179, 4.358, -6.152], [2.179, 8.716, -6.152], [-2.179, 4.358, -6.152], [-2.179, 8.716, -6.152], [-2.179, 10.896, -4.608], [-6.537, 6.537, -4.608], [2.179, 6.537, -4.608], [-2.179, 2.179, -4.608], [-2.179, 6.537, -4.608], [-4.358, 2.179, -3.064], [-4.358, 6.537, -3.064], [-4.358, 10.896, -3.064], [0.0, 2.179, -3.064], [0.0, 6.537, -3.064], [-4.358, 4.358, -1.532], [-4.358, 8.716, -1.532], [0.0, 0.0, -1.532], [0.0, 4.358, -1.532], [0.0, 8.716, -1.532], [-6.537, 4.358, 0.0], [2.179, 4.358, 0.0], [2.179, 8.716, 0.0], [-2.179, 4.358, 0.0], [-2.179, 8.716, 0.0], [-2.179, 10.896, 1.544], [-6.537, 6.537, 1.544], [2.179, 6.537, 1.544], [-2.179, 2.179, 1.544], [-2.179, 6.537, 1.544], [-4.358, 2.179, 3.088], [-4.358, 6.537, 3.088], [-4.358, 10.896, 3.088], [0.0, 2.179, 3.088], [0.0, 6.537, 3.088], [-4.358, 4.358, 4.62], [-4.358, 8.716, 4.62], [0.0, 0.0, 4.62], [0.0, 4.358, 4.62], [0.0, 8.716, 4.62], [-6.537, 4.358, 6.152], [2.179, 4.358, 6.152], [2.179, 8.716, 6.152], [-2.179, 4.358, 6.152], [-2.179, 8.716, 6.152], [-2.163, 10.909, 7.787], [-6.517, 6.536, 7.686], [2.092, 6.52, 7.697], [-2.091, 2.162, 7.647], [-2.175, 6.559, 7.657], [-4.469, 11.152, 9.228], [0.196, 10.651, 9.274], [-4.346, 6.408, 9.255], [0.031, 2.156, 9.301], [-0.101, 6.737, 9.4], [-2.321, 4.349, 9.852], [-4.283, 8.815, 10.416], [2.687, 8.947, 10.704], [0.414, 4.476, 10.827], [-3.672, 2.364, 11.912], [-1.557, 6.349, 12.099], [-1.182, 3.036, 12.258], [-4.034, 4.956, 12.154], [-6.121, 8.127, 12.246], [-2.45, 9.142, 12.329], [1.555, 7.206, 12.65], [-3.743, 12.738, 12.604], [-5.661, 2.969, 13.857], [-4.81, 10.284, 13.888], [0.249, 4.893, 13.961], [-1.723, 1.018, 14.062], [-7.022, 6.168, 14.05], [-0.522, 8.323, 14.17], [-3.66, 6.914, 14.126], [-2.672, 3.978, 14.603], [-3.838, 12.57, 15.625], [1.802, 7.169, 15.658], [-5.957, 8.298, 15.83], [-2.676, 9.462, 15.823], [-0.314, 2.789, 16.04], [-1.482, 6.266, 16.01], [0.473, 10.392, 15.998], [-5.036, 5.073, 15.995], [-4.858, 10.489, 17.475], [-3.781, 7.295, 17.526], [-0.474, 8.308, 17.538], [0.687, 5.088, 17.531], [-7.04, 6.09, 17.541], [-1.696, 11.561, 17.521], [-2.659, 3.956, 17.56], [2.798, 9.299, 17.511], [-3.77, 12.643, 19.316], [-2.686, 9.396, 19.271], [0.593, 10.521, 19.115], [1.692, 7.209, 19.308], [-5.939, 8.306, 19.242], [-4.825, 5.016, 19.184], [-1.589, 6.108, 19.215], [-0.497, 2.877, 19.127], [-4.869, 10.487, 20.917], [-3.777, 7.177, 20.934], [-0.482, 8.319, 20.907], [0.576, 5.006, 20.924], [-7.036, 6.129, 20.914], [-1.543, 11.58, 20.923], [-2.659, 3.913, 20.917], [2.773, 9.438, 20.908], [-3.747, 12.694, 22.626], [-2.692, 9.37, 22.483], [0.62, 10.426, 22.695], [1.663, 7.256, 22.621], [-5.933, 8.292, 22.602], [-4.857, 5.038, 22.644], [-1.593, 6.14, 22.55], [-0.451, 2.805, 22.729], [-4.828, 10.438, 24.275], [-3.725, 7.234, 24.412], [-0.637, 8.275, 24.308], [0.575, 5.071, 24.306], [-6.92, 6.146, 24.354], [-1.583, 11.504, 24.308], [-2.679, 3.982, 24.26], [2.792, 9.366, 24.286]]}}, {"contact_face": "(100)", "contact_strains_percent": [-4.9, -4.9], "area_angstrom2": 95.0, "formula": "Ag27Al20Ga25Sb45Sc37", "electron_barrier_eV": 0.27, "hole_barrier_eV": 0.58, "interface_energy_J_per_m2": -0.31, "rough_electron_barriers_at_the_semiconductors_upper_and_lower_faces_from_the_field_in_its_middle_eV": [0.51, 0.03], "k_mesh": [4, 4, 1], "largest_force_eV_per_angstrom": 0.061, "relaxation_settled": true, "thickest_mixed_layer_angstrom": 4.6, "contact_atoms": 64, "contact_atoms_over_3.6_angstrom_from_the_semiconductors": 25, "structure_from_the_learned_potential": {"lattice_angstrom": [[4.358, 8.716, 0.0], [-8.716, 4.358, 0.0], [-2.202, -1.436, 39.837]], "species": ["Ag", "Ag", "Ag", "Ag", "Ag", "Ag", "Ag", "Ag", "Ag", "Ga", "Ga", "Sc", "Sc", "Sc", "Sc", "Sc", "Sc", "Sc", "Sb", "Ga", "Ga", "Sb", "Sb", "Ga", "Sb", "Sb", "Sc", "Sc", "Sc", "Al", "Al", "Al", "Al", "Al", "Sb", "Sb", "Sb", "Sb", "Sb", "Ga", "Ga", "Ga", "Ga", "Ga", "Sb", "Sb", "Sb", "Sb", "Sb", "Al", "Al", "Al", "Al", "Al", "Sb", "Sb", "Sb", "Sb", "Sb", "Ga", "Ga", "Ga", "Ga", "Ga", "Sb", "Sb", "Sb", "Sb", "Sb", "Al", "Al", "Al", "Al", "Al", "Sb", "Sb", "Sb", "Sb", "Sb", "Ga", "Ga", "Ga", "Ga", "Ga", "Sb", "Sb", "Sb", "Sb", "Sb", "Al", "Al", "Al", "Al", "Al", "Sb", "Sb", "Sb", "Sb", "Sb", "Ga", "Ga", "Sc", "Sc", "Sc", "Sb", "Ga", "Sb", "Ga", "Sb", "Sc", "Sc", "Sc", "Sc", "Sb", "Sc", "Ga", "Sc", "Sb", "Ag", "Ag", "Ag", "Ag", "Ag", "Ag", "Ag", "Ag", "Ag", "Sc", "Sc", "Sc", "Sc", "Sc", "Sc", "Sc", "Sc", "Sc", "Ag", "Ag", "Ag", "Ag", "Ag", "Ag", "Ag", "Ag", "Ag", "Sc", "Sc", "Sc", "Sc", "Sc", "Sc", "Sc", "Sc", "Sc"], "cartesian_positions_angstrom": [[-1.91, 7.072, -17.1], [2.178, 8.207, -16.925], [-3.55, 4.126, -17.055], [-0.708, 2.875, -16.743], [-0.85, 9.952, -16.891], [0.678, 5.686, -16.799], [-6.796, 5.37, -16.735], [-3.654, 11.421, -16.702], [-5.235, 9.019, -16.869], [-4.465, 6.45, -15.815], [-2.889, 1.896, -15.489], [1.595, 3.455, -15.226], [-2.955, 8.876, -15.23], [-0.496, 0.397, -14.884], [0.209, 8.003, -14.834], [-5.216, 3.463, -14.814], [-2.104, 5.351, -14.805], [-5.665, 10.425, -13.845], [-6.767, 5.558, -13.507], [-4.703, 7.627, -13.477], [-0.962, 2.717, -13.42], [0.338, 5.257, -13.288], [-2.881, 10.892, -13.12], [-1.942, 7.906, -12.875], [1.85, 8.531, -12.48], [-3.279, 4.206, -12.323], [-6.853, 7.708, -11.549], [-8.557, 4.365, -11.384], [-3.97, 8.93, -11.157], [-5.666, 4.871, -11.092], [-2.223, 2.113, -10.933], [2.27, 6.241, -10.89], [-2.202, 6.382, -10.89], [-2.088, 11.188, -10.488], [-4.482, 6.623, -9.348], [0.037, 2.249, -9.396], [0.03, 6.436, -9.353], [-4.24, 2.037, -9.156], [-4.39, 11.014, -9.054], [-4.35, 4.317, -7.714], [-4.364, 8.708, -7.631], [0.003, 0.207, -7.631], [-0.01, 4.388, -7.696], [0.0, 8.565, -7.692], [-6.537, 4.358, -6.152], [2.179, 4.358, -6.152], [2.179, 8.716, -6.152], [-2.179, 4.358, -6.152], [-2.179, 8.716, -6.152], [-2.179, 10.896, -4.608], [-6.537, 6.537, -4.608], [2.179, 6.537, -4.608], [-2.179, 2.179, -4.608], [-2.179, 6.537, -4.608], [-4.358, 2.179, -3.064], [-4.358, 6.537, -3.064], [-4.358, 10.896, -3.064], [0.0, 2.179, -3.064], [0.0, 6.537, -3.064], [-4.358, 4.358, -1.532], [-4.358, 8.716, -1.532], [0.0, 0.0, -1.532], [0.0, 4.358, -1.532], [0.0, 8.716, -1.532], [-6.537, 4.358, 0.0], [2.179, 4.358, 0.0], [2.179, 8.716, 0.0], [-2.179, 4.358, 0.0], [-2.179, 8.716, 0.0], [-2.179, 10.896, 1.544], [-6.537, 6.537, 1.544], [2.179, 6.537, 1.544], [-2.179, 2.179, 1.544], [-2.179, 6.537, 1.544], [-4.358, 2.179, 3.088], [-4.358, 6.537, 3.088], [-4.358, 10.896, 3.088], [0.0, 2.179, 3.088], [0.0, 6.537, 3.088], [-4.358, 4.358, 4.62], [-4.358, 8.716, 4.62], [0.0, 0.0, 4.62], [0.0, 4.358, 4.62], [0.0, 8.716, 4.62], [-6.537, 4.358, 6.152], [2.179, 4.358, 6.152], [2.179, 8.716, 6.152], [-2.179, 4.358, 6.152], [-2.179, 8.716, 6.152], [-2.275, 10.875, 7.72], [-6.687, 6.516, 7.663], [2.251, 6.581, 7.719], [-2.114, 2.173, 7.707], [-2.093, 6.546, 7.656], [-4.379, 6.426, 9.016], [0.011, 10.555, 9.099], [0.046, 6.659, 9.188], [-0.039, 2.298, 9.408], [-4.426, 10.861, 9.478], [-4.321, 4.144, 10.484], [-5.106, 8.468, 10.62], [-6.575, 5.765, 10.925], [0.762, 4.658, 11.097], [-1.899, 11.013, 11.253], [-1.988, 4.45, 11.686], [-0.141, 7.384, 11.781], [-2.807, 8.32, 12.08], [-4.161, 12.587, 12.051], [1.17, 9.91, 12.154], [-0.549, 2.081, 13.134], [-5.319, 7.941, 13.55], [2.162, 7.441, 13.558], [-3.966, 3.656, 13.606], [-6.444, 5.246, 13.799], [-1.779, 6.193, 13.915], [-3.777, 10.583, 13.77], [-0.885, 9.3, 13.993], [0.802, 4.775, 14.09], [1.7, 9.952, 15.23], [4.291, 8.646, 15.452], [-4.291, 5.846, 15.605], [-1.795, 11.524, 15.399], [-1.58, 3.913, 15.646], [-3.097, 8.486, 15.667], [-5.65, 9.963, 15.729], [0.074, 7.301, 15.8], [1.433, 2.638, 15.875], [-6.54, 4.828, 17.486], [-3.738, 3.408, 17.271], [-0.818, 1.901, 17.52], [-3.624, 10.765, 17.474], [-0.761, 9.417, 17.362], [2.266, 7.921, 17.394], [-5.078, 7.787, 17.682], [-2.232, 6.367, 17.441], [0.712, 4.916, 17.386], [-7.358, 7.017, 19.24], [-4.409, 5.496, 19.352], [-1.526, 4.116, 19.147], [-4.364, 12.874, 19.389], [-1.47, 11.429, 19.462], [1.357, 9.971, 19.295], [-5.842, 10.117, 19.251], [-2.817, 8.654, 19.299], [0.038, 7.198, 19.09], [-6.598, 4.98, 21.209], [-3.537, 3.405, 21.078], [-0.757, 1.977, 21.176], [-3.726, 10.693, 21.174], [-0.703, 9.155, 21.222], [2.102, 7.818, 21.184], [-5.122, 7.845, 21.067], [-2.146, 6.373, 20.955], [0.67, 4.927, 20.923]]}, "structure_relaxed_in_r2scan": {"lattice_angstrom": [[4.358, 8.716, 0.0], [-8.716, 4.358, 0.0], [-2.152, -1.391, 39.807]], "species": ["Ag", "Ag", "Ag", "Ag", "Ag", "Ag", "Ag", "Ag", "Ag", "Ga", "Ga", "Sc", "Sc", "Sc", "Sc", "Sc", "Sc", "Sc", "Sb", "Ga", "Ga", "Sb", "Sb", "Ga", "Sb", "Sb", "Sc", "Sc", "Sc", "Al", "Al", "Al", "Al", "Al", "Sb", "Sb", "Sb", "Sb", "Sb", "Ga", "Ga", "Ga", "Ga", "Ga", "Sb", "Sb", "Sb", "Sb", "Sb", "Al", "Al", "Al", "Al", "Al", "Sb", "Sb", "Sb", "Sb", "Sb", "Ga", "Ga", "Ga", "Ga", "Ga", "Sb", "Sb", "Sb", "Sb", "Sb", "Al", "Al", "Al", "Al", "Al", "Sb", "Sb", "Sb", "Sb", "Sb", "Ga", "Ga", "Ga", "Ga", "Ga", "Sb", "Sb", "Sb", "Sb", "Sb", "Al", "Al", "Al", "Al", "Al", "Sb", "Sb", "Sb", "Sb", "Sb", "Ga", "Ga", "Sc", "Sc", "Sc", "Sb", "Ga", "Sb", "Ga", "Sb", "Sc", "Sc", "Sc", "Sc", "Sb", "Sc", "Ga", "Sc", "Sb", "Ag", "Ag", "Ag", "Ag", "Ag", "Ag", "Ag", "Ag", "Ag", "Sc", "Sc", "Sc", "Sc", "Sc", "Sc", "Sc", "Sc", "Sc", "Ag", "Ag", "Ag", "Ag", "Ag", "Ag", "Ag", "Ag", "Ag", "Sc", "Sc", "Sc", "Sc", "Sc", "Sc", "Sc", "Sc", "Sc"], "cartesian_positions_angstrom": [[-1.967, 7.012, -16.996], [2.102, 8.234, -16.908], [-3.683, 4.066, -17.105], [-0.742, 2.805, -16.79], [-0.877, 9.87, -16.885], [0.634, 5.672, -16.824], [-6.715, 5.365, -16.834], [-3.702, 11.408, -16.725], [-5.24, 8.907, -16.928], [-4.356, 6.365, -15.697], [-2.999, 1.852, -15.509], [1.571, 3.495, -15.247], [-3.025, 8.916, -15.199], [-0.48, 0.495, -14.983], [0.125, 7.914, -14.834], [-5.377, 3.351, -14.925], [-1.916, 4.843, -14.984], [-5.643, 10.578, -13.973], [-6.714, 5.564, -13.591], [-4.841, 7.747, -13.458], [-0.688, 2.696, -13.222], [0.409, 5.303, -13.222], [-2.801, 10.809, -12.996], [-2.094, 7.682, -12.961], [1.834, 8.591, -12.589], [-3.177, 4.237, -12.337], [-6.874, 7.679, -11.517], [-8.584, 4.484, -11.506], [-4.002, 8.922, -11.147], [-5.626, 4.849, -11.206], [-2.216, 2.122, -10.933], [2.265, 6.227, -10.978], [-2.223, 6.362, -10.816], [-2.152, 11.219, -10.425], [-4.523, 6.607, -9.332], [0.012, 2.227, -9.347], [0.051, 6.483, -9.358], [-4.252, 2.083, -9.156], [-4.472, 11.054, -9.072], [-4.345, 4.344, -7.7], [-4.36, 8.72, -7.648], [0.0, 0.215, -7.618], [-0.006, 4.406, -7.71], [-0.002, 8.601, -7.688], [-6.537, 4.358, -6.152], [2.179, 4.358, -6.152], [2.179, 8.716, -6.152], [-2.179, 4.358, -6.152], [-2.179, 8.716, -6.152], [-2.179, 10.896, -4.608], [-6.537, 6.537, -4.608], [2.179, 6.537, -4.608], [-2.179, 2.179, -4.608], [-2.179, 6.537, -4.608], [-4.358, 2.179, -3.064], [-4.358, 6.537, -3.064], [-4.358, 10.896, -3.064], [0.0, 2.179, -3.064], [0.0, 6.537, -3.064], [-4.358, 4.358, -1.532], [-4.358, 8.716, -1.532], [0.0, 0.0, -1.532], [0.0, 4.358, -1.532], [0.0, 8.716, -1.532], [-6.537, 4.358, 0.0], [2.179, 4.358, 0.0], [2.179, 8.716, 0.0], [-2.179, 4.358, 0.0], [-2.179, 8.716, 0.0], [-2.179, 10.896, 1.544], [-6.537, 6.537, 1.544], [2.179, 6.537, 1.544], [-2.179, 2.179, 1.544], [-2.179, 6.537, 1.544], [-4.358, 2.179, 3.088], [-4.358, 6.537, 3.088], [-4.358, 10.896, 3.088], [0.0, 2.179, 3.088], [0.0, 6.537, 3.088], [-4.358, 4.358, 4.62], [-4.358, 8.716, 4.62], [0.0, 0.0, 4.62], [0.0, 4.358, 4.62], [0.0, 8.716, 4.62], [-6.537, 4.358, 6.152], [2.179, 4.358, 6.152], [2.179, 8.716, 6.152], [-2.179, 4.358, 6.152], [-2.179, 8.716, 6.152], [-2.294, 10.878, 7.71], [-6.655, 6.52, 7.673], [2.218, 6.571, 7.722], [-2.098, 2.179, 7.71], [-2.11, 6.538, 7.673], [-4.378, 6.425, 9.073], [0.007, 10.61, 9.079], [0.028, 6.653, 9.21], [-0.004, 2.219, 9.405], [-4.443, 10.884, 9.441], [-4.339, 4.144, 10.546], [-5.07, 8.513, 10.652], [-6.568, 5.731, 10.992], [0.746, 4.598, 11.068], [-1.95, 10.961, 11.176], [-1.981, 4.411, 11.717], [-0.109, 7.328, 11.845], [-2.791, 8.326, 12.13], [-4.003, 12.581, 12.222], [1.187, 9.92, 12.121], [-0.583, 2.088, 13.212], [-5.297, 7.98, 13.604], [2.192, 7.482, 13.561], [-4.006, 3.658, 13.636], [-6.442, 5.331, 13.878], [-1.819, 6.21, 13.931], [-3.734, 10.573, 13.883], [-0.832, 9.292, 14.005], [0.802, 4.792, 14.052], [1.702, 9.952, 15.264], [4.293, 8.621, 15.498], [-4.271, 5.836, 15.64], [-1.723, 11.521, 15.471], [-1.576, 3.912, 15.633], [-3.1, 8.489, 15.681], [-5.697, 9.984, 15.773], [0.131, 7.255, 15.762], [1.422, 2.702, 15.885], [-6.56, 4.866, 17.475], [-3.712, 3.427, 17.303], [-0.814, 1.936, 17.522], [-3.645, 10.772, 17.47], [-0.729, 9.383, 17.33], [2.252, 7.923, 17.45], [-5.077, 7.797, 17.672], [-2.217, 6.361, 17.43], [0.686, 4.928, 17.391], [-7.344, 7.04, 19.245], [-4.446, 5.508, 19.33], [-1.507, 4.137, 19.191], [-4.326, 12.902, 19.392], [-1.472, 11.449, 19.444], [1.353, 9.996, 19.28], [-5.873, 10.073, 19.239], [-2.784, 8.635, 19.216], [0.02, 7.192, 19.094], [-6.595, 5.019, 21.236], [-3.567, 3.437, 21.067], [-0.779, 1.991, 21.137], [-3.725, 10.656, 21.082], [-0.7, 9.168, 21.158], [2.131, 7.81, 21.123], [-5.1, 7.844, 21.045], [-2.194, 6.386, 20.948], [0.662, 4.956, 20.957]]}}, {"contact_face": "(110)", "contact_strains_percent": [0.9, -4.9], "area_angstrom2": 95.0, "formula": "Ag30Al20Ga23Sb45Sc36", "electron_barrier_eV": 0.08, "hole_barrier_eV": 0.77, "interface_energy_J_per_m2": -0.16, "rough_electron_barriers_at_the_semiconductors_upper_and_lower_faces_from_the_field_in_its_middle_eV": [0.23, -0.07], "k_mesh": [4, 4, 1], "largest_force_eV_per_angstrom": 0.07, "relaxation_settled": true, "thickest_mixed_layer_angstrom": 2.7, "contact_atoms": 66, "contact_atoms_over_3.6_angstrom_from_the_semiconductors": 28, "structure_from_the_learned_potential": {"lattice_angstrom": [[4.358, 8.716, 0.0], [-8.716, 4.358, 0.0], [-0.738, -4.816, 40.319]], "species": ["Sc", "Sc", "Ag", "Sc", "Sc", "Sc", "Sc", "Ag", "Ag", "Ag", "Ag", "Ag", "Ga", "Ga", "Ag", "Ag", "Ag", "Ag", "Ga", "Ag", "Sc", "Sc", "Sc", "Sc", "Sc", "Sc", "Sb", "Sc", "Sb", "Sb", "Sb", "Sb", "Al", "Al", "Al", "Al", "Al", "Sb", "Sb", "Sb", "Sb", "Sb", "Ga", "Ga", "Ga", "Ga", "Ga", "Sb", "Sb", "Sb", "Sb", "Sb", "Al", "Al", "Al", "Al", "Al", "Sb", "Sb", "Sb", "Sb", "Sb", "Ga", "Ga", "Ga", "Ga", "Ga", "Sb", "Sb", "Sb", "Sb", "Sb", "Al", "Al", "Al", "Al", "Al", "Sb", "Sb", "Sb", "Sb", "Sb", "Ga", "Ga", "Ga", "Ga", "Ga", "Sb", "Sb", "Sb", "Sb", "Sb", "Al", "Al", "Al", "Al", "Al", "Sb", "Sb", "Sb", "Sb", "Sb", "Ga", "Ga", "Ga", "Ga", "Ga", "Sb", "Sc", "Sc", "Sc", "Sc", "Sc", "Sb", "Sb", "Sb", "Ag", "Sb", "Sc", "Sc", "Ag", "Ag", "Sc", "Ag", "Sc", "Sc", "Ag", "Ag", "Sc", "Ag", "Ag", "Ag", "Ag", "Ag", "Ag", "Ag", "Sc", "Sc", "Sc", "Sc", "Sc", "Sc", "Ag", "Ag", "Ag", "Ag", "Ag", "Ag", "Sc", "Sc", "Sc", "Sc", "Sc", "Sc"], "cartesian_positions_angstrom": [[-4.964, 7.067, -17.546], [-2.69, 11.343, -17.644], [-2.385, 8.458, -17.712], [3.11, 8.474, -17.459], [-1.92, 5.586, -17.422], [0.878, 4.126, -17.436], [0.15, 9.931, -17.542], [-4.498, 4.214, -17.548], [3.419, 5.608, -17.424], [1.188, 1.286, -17.278], [-1.561, 2.611, -17.313], [0.613, 7.06, -17.428], [-3.678, 6.217, -15.288], [4.59, 7.28, -15.319], [-3.777, 8.918, -15.206], [-0.371, 4.413, -14.882], [2.328, 3.153, -15.088], [1.192, 9.198, -15.084], [-1.308, 10.564, -15.203], [-1.16, 7.449, -15.202], [-6.046, 4.56, -15.057], [-3.114, 3.5, -15.105], [1.999, 6.32, -14.908], [-0.366, 1.248, -14.499], [-4.142, 10.92, -12.667], [-4.332, 6.539, -12.665], [-6.481, 8.783, -12.501], [-0.102, 10.838, -12.585], [-2.114, 4.18, -12.444], [2.217, 8.684, -12.438], [-2.115, 8.657, -12.532], [-6.63, 4.514, -12.243], [2.069, 6.517, -10.833], [-2.028, 2.114, -10.769], [-6.63, 6.708, -10.708], [-2.072, 6.447, -10.857], [-2.182, 10.859, -10.603], [-4.323, 6.552, -9.316], [-4.276, 2.176, -9.235], [-4.45, 10.902, -9.238], [-0.012, 6.528, -9.216], [0.007, 2.203, -9.116], [-4.362, 4.394, -7.71], [-4.35, 8.699, -7.703], [0.008, -0.006, -7.656], [-0.007, 4.39, -7.631], [-0.007, 8.711, -7.678], [-6.537, 4.358, -6.152], [2.179, 4.358, -6.152], [2.179, 8.716, -6.152], [-2.179, 4.358, -6.152], [-2.179, 8.716, -6.152], [-2.179, 10.896, -4.608], [-6.537, 6.537, -4.608], [2.179, 6.537, -4.608], [-2.179, 2.179, -4.608], [-2.179, 6.537, -4.608], [-4.358, 2.179, -3.064], [-4.358, 6.537, -3.064], [-4.358, 10.896, -3.064], [0.0, 2.179, -3.064], [0.0, 6.537, -3.064], [-4.358, 4.358, -1.532], [-4.358, 8.716, -1.532], [0.0, 0.0, -1.532], [0.0, 4.358, -1.532], [0.0, 8.716, -1.532], [-6.537, 4.358, 0.0], [2.179, 4.358, 0.0], [2.179, 8.716, 0.0], [-2.179, 4.358, 0.0], [-2.179, 8.716, 0.0], [-2.179, 10.896, 1.544], [-6.537, 6.537, 1.544], [2.179, 6.537, 1.544], [-2.179, 2.179, 1.544], [-2.179, 6.537, 1.544], [-4.358, 2.179, 3.088], [-4.358, 6.537, 3.088], [-4.358, 10.896, 3.088], [0.0, 2.179, 3.088], [0.0, 6.537, 3.088], [-4.358, 4.358, 4.62], [-4.358, 8.716, 4.62], [0.0, 0.0, 4.62], [0.0, 4.358, 4.62], [0.0, 8.716, 4.62], [-6.537, 4.358, 6.152], [2.179, 4.358, 6.152], [2.179, 8.716, 6.152], [-2.179, 4.358, 6.152], [-2.179, 8.716, 6.152], [-2.186, 10.889, 7.686], [-6.57, 6.517, 7.669], [2.184, 6.526, 7.683], [-2.204, 2.176, 7.706], [-2.226, 6.581, 7.703], [-0.004, 6.67, 9.181], [0.0, 2.031, 9.23], [-4.357, 10.973, 9.254], [-4.433, 6.47, 9.254], [-0.039, 10.83, 9.308], [-3.154, 4.317, 10.243], [-0.715, 4.401, 10.34], [1.078, 8.693, 10.553], [-4.5, 8.701, 10.64], [3.498, 8.681, 10.84], [-2.099, 8.565, 12.041], [0.299, 2.662, 12.202], [-4.694, 2.333, 12.338], [-0.297, 6.209, 12.461], [-3.917, 10.757, 12.423], [-4.36, 6.694, 12.635], [2.285, 4.623, 12.976], [-6.425, 4.583, 12.735], [-2.521, 4.293, 12.956], [-0.474, 0.22, 13.381], [1.058, 8.759, 13.434], [-2.309, 8.707, 15.016], [-1.767, 2.494, 15.055], [0.586, 4.307, 15.382], [-2.819, 11.614, 15.27], [-4.595, 4.367, 15.252], [-2.01, 5.767, 15.409], [-7.371, 5.944, 15.247], [-5.287, 10.078, 15.45], [-4.759, 7.261, 15.603], [-0.02, 10.211, 15.667], [0.537, 7.147, 15.729], [3.125, 8.53, 15.904], [-5.987, 5.176, 17.701], [-3.846, 9.388, 17.828], [-0.258, 2.19, 17.633], [2.157, 6.59, 17.994], [-3.056, 3.618, 17.563], [-1.054, 8.127, 17.807], [-4.074, 12.411, 18.034], [-6.452, 8.02, 17.89], [1.55, 9.48, 18.036], [-0.577, 5.066, 17.901], [-1.358, 10.97, 17.912], [-3.422, 6.528, 17.859], [-2.762, 11.635, 20.438], [-4.954, 7.234, 20.263], [3.029, 8.661, 20.399], [0.897, 4.345, 20.392], [0.163, 10.138, 20.491], [-2.028, 5.781, 20.31], [-5.253, 10.134, 20.43], [-7.473, 5.818, 20.416], [0.513, 7.23, 20.37], [-1.628, 2.888, 20.275], [-2.404, 8.731, 20.368], [-4.562, 4.331, 20.197]]}, "structure_relaxed_in_r2scan": {"lattice_angstrom": [[4.358, 8.716, 0.0], [-8.716, 4.358, 0.0], [-0.76, -4.829, 40.271]], "species": ["Sc", "Sc", "Ag", "Sc", "Sc", "Sc", "Sc", "Ag", "Ag", "Ag", "Ag", "Ag", "Ga", "Ga", "Ag", "Ag", "Ag", "Ag", "Ga", "Ag", "Sc", "Sc", "Sc", "Sc", "Sc", "Sc", "Sb", "Sc", "Sb", "Sb", "Sb", "Sb", "Al", "Al", "Al", "Al", "Al", "Sb", "Sb", "Sb", "Sb", "Sb", "Ga", "Ga", "Ga", "Ga", "Ga", "Sb", "Sb", "Sb", "Sb", "Sb", "Al", "Al", "Al", "Al", "Al", "Sb", "Sb", "Sb", "Sb", "Sb", "Ga", "Ga", "Ga", "Ga", "Ga", "Sb", "Sb", "Sb", "Sb", "Sb", "Al", "Al", "Al", "Al", "Al", "Sb", "Sb", "Sb", "Sb", "Sb", "Ga", "Ga", "Ga", "Ga", "Ga", "Sb", "Sb", "Sb", "Sb", "Sb", "Al", "Al", "Al", "Al", "Al", "Sb", "Sb", "Sb", "Sb", "Sb", "Ga", "Ga", "Ga", "Ga", "Ga", "Sb", "Sc", "Sc", "Sc", "Sc", "Sc", "Sb", "Sb", "Sb", "Ag", "Sb", "Sc", "Sc", "Ag", "Ag", "Sc", "Ag", "Sc", "Sc", "Ag", "Ag", "Sc", "Ag", "Ag", "Ag", "Ag", "Ag", "Ag", "Ag", "Sc", "Sc", "Sc", "Sc", "Sc", "Sc", "Ag", "Ag", "Ag", "Ag", "Ag", "Ag", "Sc", "Sc", "Sc", "Sc", "Sc", "Sc"], "cartesian_positions_angstrom": [[-4.937, 7.08, -17.5], [-2.669, 11.369, -17.672], [-2.377, 8.472, -17.702], [3.113, 8.475, -17.462], [-1.906, 5.59, -17.452], [0.898, 4.123, -17.417], [0.156, 9.907, -17.516], [-4.467, 4.242, -17.549], [3.434, 5.615, -17.424], [1.207, 1.296, -17.306], [-1.557, 2.636, -17.386], [0.644, 7.033, -17.454], [-3.626, 6.135, -15.253], [4.628, 7.226, -15.325], [-3.815, 8.843, -15.192], [-0.444, 4.492, -14.938], [2.292, 3.122, -15.051], [1.171, 9.182, -15.036], [-1.363, 10.55, -15.172], [-1.148, 7.437, -15.223], [-6.064, 4.535, -15.066], [-3.117, 3.428, -15.128], [2.032, 6.317, -14.899], [-0.378, 1.261, -14.57], [-4.118, 10.914, -12.673], [-4.356, 6.499, -12.693], [-6.448, 8.812, -12.469], [-0.16, 10.861, -12.606], [-2.118, 4.146, -12.463], [2.222, 8.686, -12.439], [-2.149, 8.635, -12.537], [-6.64, 4.548, -12.262], [2.097, 6.542, -10.825], [-2.046, 2.104, -10.78], [-6.622, 6.73, -10.713], [-2.082, 6.412, -10.885], [-2.194, 10.907, -10.598], [-4.32, 6.552, -9.306], [-4.281, 2.164, -9.225], [-4.438, 10.901, -9.2], [-0.015, 6.523, -9.229], [0.002, 2.201, -9.128], [-4.362, 4.388, -7.722], [-4.351, 8.69, -7.704], [0.012, -0.002, -7.66], [-0.009, 4.385, -7.65], [-0.009, 8.7, -7.687], [-6.537, 4.358, -6.152], [2.179, 4.358, -6.152], [2.179, 8.716, -6.152], [-2.179, 4.358, -6.152], [-2.179, 8.716, -6.152], [-2.179, 10.896, -4.608], [-6.537, 6.537, -4.608], [2.179, 6.537, -4.608], [-2.179, 2.179, -4.608], [-2.179, 6.537, -4.608], [-4.358, 2.179, -3.064], [-4.358, 6.537, -3.064], [-4.358, 10.896, -3.064], [0.0, 2.179, -3.064], [0.0, 6.537, -3.064], [-4.358, 4.358, -1.532], [-4.358, 8.716, -1.532], [0.0, 0.0, -1.532], [0.0, 4.358, -1.532], [0.0, 8.716, -1.532], [-6.537, 4.358, 0.0], [2.179, 4.358, 0.0], [2.179, 8.716, 0.0], [-2.179, 4.358, 0.0], [-2.179, 8.716, 0.0], [-2.179, 10.896, 1.544], [-6.537, 6.537, 1.544], [2.179, 6.537, 1.544], [-2.179, 2.179, 1.544], [-2.179, 6.537, 1.544], [-4.358, 2.179, 3.088], [-4.358, 6.537, 3.088], [-4.358, 10.896, 3.088], [0.0, 2.179, 3.088], [0.0, 6.537, 3.088], [-4.358, 4.358, 4.62], [-4.358, 8.716, 4.62], [0.0, 0.0, 4.62], [0.0, 4.358, 4.62], [0.0, 8.716, 4.62], [-6.537, 4.358, 6.152], [2.179, 4.358, 6.152], [2.179, 8.716, 6.152], [-2.179, 4.358, 6.152], [-2.179, 8.716, 6.152], [-2.16, 10.892, 7.698], [-6.559, 6.518, 7.693], [2.2, 6.525, 7.682], [-2.189, 2.178, 7.73], [-2.204, 6.577, 7.696], [0.011, 6.641, 9.169], [0.009, 2.046, 9.264], [-4.337, 10.965, 9.236], [-4.394, 6.479, 9.246], [-0.021, 10.818, 9.332], [-3.176, 4.313, 10.26], [-0.705, 4.412, 10.362], [1.062, 8.649, 10.605], [-4.455, 8.718, 10.627], [3.523, 8.664, 10.826], [-2.073, 8.582, 12.068], [0.327, 2.764, 12.319], [-4.693, 2.354, 12.411], [-0.354, 6.21, 12.536], [-3.873, 10.772, 12.48], [-4.382, 6.764, 12.714], [2.324, 4.782, 12.844], [-6.417, 4.642, 12.787], [-2.584, 4.323, 12.955], [-0.468, 0.271, 13.354], [1.082, 8.77, 13.471], [-2.309, 8.679, 15.046], [-1.741, 2.569, 15.102], [0.656, 4.318, 15.274], [-2.842, 11.578, 15.241], [-4.626, 4.346, 15.293], [-2.01, 5.749, 15.415], [-7.424, 5.881, 15.367], [-5.298, 10.015, 15.454], [-4.791, 7.234, 15.588], [-0.008, 10.207, 15.65], [0.513, 7.151, 15.732], [3.073, 8.524, 15.864], [-5.981, 5.169, 17.781], [-3.855, 9.373, 17.867], [-0.294, 2.153, 17.697], [2.154, 6.565, 17.979], [-3.052, 3.616, 17.588], [-1.061, 8.115, 17.818], [-4.104, 12.378, 17.993], [-6.461, 8.012, 17.868], [1.541, 9.456, 18.042], [-0.563, 5.039, 17.845], [-1.343, 10.954, 17.886], [-3.43, 6.523, 17.833], [-2.773, 11.616, 20.423], [-4.96, 7.239, 20.222], [3.062, 8.642, 20.391], [0.874, 4.329, 20.385], [0.126, 10.134, 20.473], [-2.007, 5.738, 20.27], [-5.269, 10.12, 20.404], [-7.475, 5.802, 20.374], [0.511, 7.217, 20.333], [-1.65, 2.88, 20.25], [-2.403, 8.728, 20.349], [-4.569, 4.322, 20.188]]}}, {"contact_face": "(210)", "contact_strains_percent": [4.2, -6.8], "area_angstrom2": 76.0, "formula": "Ag24Al16Ga16Sb36Sc31", "electron_barrier_eV": 0.14, "hole_barrier_eV": 0.71, "interface_energy_J_per_m2": -0.22, "rough_electron_barriers_at_the_semiconductors_upper_and_lower_faces_from_the_field_in_its_middle_eV": [0.05, 0.22], "depth_of_the_deepest_atom_whose_bonding_differs_from_the_bulks_angstrom": 4.7, "k_mesh": [4, 4, 1], "largest_force_eV_per_angstrom": 0.082, "relaxation_settled": true, "thickest_mixed_layer_angstrom": 4.5, "contact_atoms": 55, "contact_atoms_over_3.6_angstrom_from_the_semiconductors": 26, "structure_from_the_learned_potential": {"lattice_angstrom": [[-8.716, 0.0, 0.0], [-4.358, -8.716, 0.0], [-4.636, -1.709, 40.005]], "species": ["Sc", "Sc", "Sc", "Ag", "Ag", "Ag", "Sc", "Sc", "Ag", "Ag", "Ag", "Sc", "Sb", "Sc", "Sb", "Sb", "Sb", "Sc", "Sc", "Sc", "Sc", "Al", "Al", "Al", "Al", "Sb", "Sb", "Sb", "Sb", "Ga", "Ga", "Ga", "Ga", "Sb", "Sb", "Sb", "Sb", "Al", "Al", "Al", "Al", "Sb", "Sb", "Sb", "Sb", "Ga", "Ga", "Ga", "Ga", "Sb", "Sb", "Sb", "Sb", "Al", "Al", "Al", "Al", "Sb", "Sb", "Sb", "Sb", "Ga", "Ga", "Ga", "Ga", "Sb", "Sb", "Sb", "Sb", "Al", "Al", "Al", "Al", "Sb", "Sb", "Sb", "Sb", "Sc", "Ga", "Ga", "Ga", "Ga", "Sc", "Sc", "Sc", "Sb", "Sb", "Sc", "Sb", "Sb", "Ag", "Ag", "Ag", "Sc", "Sc", "Sc", "Ag", "Ag", "Ag", "Sc", "Sc", "Sc", "Ag", "Ag", "Ag", "Sc", "Sc", "Sc", "Ag", "Ag", "Ag", "Sc", "Sc", "Sc", "Ag", "Ag", "Ag", "Sc", "Sc", "Sc", "Ag", "Ag", "Ag"], "cartesian_positions_angstrom": [[-4.246, -7.485, -17.353], [-5.69, -4.673, -17.133], [-7.0, -1.704, -17.036], [-8.572, -3.947, -16.015], [-1.08, -0.949, -15.944], [-6.997, -7.018, -15.838], [-2.509, -3.32, -15.043], [-4.353, -0.585, -15.035], [-11.71, -8.368, -15.06], [-4.258, -5.899, -14.978], [-5.371, -3.215, -14.79], [-9.903, -6.223, -14.588], [-7.268, -5.161, -13.631], [-7.691, -2.125, -13.727], [-1.769, -1.155, -13.14], [-3.211, -4.864, -12.593], [-10.471, -8.616, -12.521], [-4.626, -7.446, -12.246], [-4.334, -2.258, -12.142], [-7.82, -7.555, -12.052], [-9.319, -3.857, -11.692], [-6.262, -5.385, -10.852], [-6.78, -2.776, -10.837], [-10.688, -6.477, -10.793], [-2.253, -0.874, -10.387], [-8.458, -6.475, -9.307], [-4.235, -6.573, -9.29], [-4.5, -2.161, -9.255], [-8.84, -2.136, -9.219], [-8.744, -4.323, -7.679], [-4.329, -4.354, -7.725], [-4.379, 0.03, -7.709], [0.014, 0.052, -7.658], [-2.179, -4.358, -6.152], [-6.537, -4.358, -6.152], [-6.537, 0.0, -6.152], [-2.179, 0.0, -6.152], [-10.896, -6.537, -4.608], [-6.537, -6.537, -4.608], [-6.537, -2.179, -4.608], [-2.179, -2.179, -4.608], [-8.716, -6.537, -3.064], [-4.358, -6.537, -3.064], [-4.358, -2.179, -3.064], [-8.716, -2.179, -3.064], [-8.716, -4.358, -1.532], [-4.358, -4.358, -1.532], [-4.358, 0.0, -1.532], [0.0, 0.0, -1.532], [-2.179, -4.358, 0.0], [-6.537, -4.358, 0.0], [-6.537, 0.0, 0.0], [-2.179, 0.0, 0.0], [-10.896, -6.537, 1.544], [-6.537, -6.537, 1.544], [-6.537, -2.179, 1.544], [-2.179, -2.179, 1.544], [-8.716, -6.537, 3.088], [-4.358, -6.537, 3.088], [-4.358, -2.179, 3.088], [-8.716, -2.179, 3.088], [-8.716, -4.358, 4.62], [-4.358, -4.358, 4.62], [-4.358, 0.0, 4.62], [0.0, 0.0, 4.62], [-2.179, -4.358, 6.152], [-6.537, -4.358, 6.152], [-6.537, 0.0, 6.152], [-2.179, 0.0, 6.152], [-11.002, -6.54, 7.705], [-6.468, -6.5, 7.664], [-6.545, -2.16, 7.732], [-2.225, -2.226, 7.641], [-8.713, -6.486, 9.125], [-8.789, -2.208, 9.248], [-4.338, -2.402, 9.297], [-4.399, -6.461, 9.418], [-2.283, -0.059, 9.741], [-5.282, -0.092, 10.408], [-12.059, -8.683, 10.58], [-8.159, -4.354, 10.738], [-5.668, -4.411, 11.012], [-8.699, -6.797, 12.183], [-4.102, -2.142, 12.314], [-8.528, -1.914, 12.429], [-6.432, -8.647, 12.613], [-10.591, -4.472, 12.597], [-4.12, -6.624, 12.661], [-10.66, -8.78, 13.35], [-5.76, -4.154, 13.806], [-7.007, -6.62, 14.603], [-8.677, -3.857, 14.766], [-1.23, -1.209, 14.967], [-4.035, -0.29, 15.202], [-10.148, -6.335, 15.146], [-2.955, -3.5, 15.209], [-4.379, -5.96, 15.759], [-11.757, -8.713, 15.937], [-5.808, -2.555, 16.12], [-7.18, -5.096, 16.93], [-5.791, -8.012, 17.115], [-8.714, -2.233, 17.212], [-8.751, -7.402, 17.688], [-10.062, -4.628, 17.58], [-2.98, -1.636, 17.563], [-11.68, -6.86, 18.17], [-4.341, -4.01, 18.228], [-5.819, -1.018, 18.406], [-5.751, -6.198, 19.385], [-7.103, -3.406, 19.379], [-8.666, -0.387, 19.431], [-8.687, -5.713, 20.081], [-1.45, -2.81, 20.11], [-7.236, -8.605, 20.01], [-3.073, -5.183, 20.586], [-4.364, -2.375, 20.526], [-10.475, -7.959, 20.533], [-5.832, -4.506, 21.763], [-7.397, -1.664, 21.751], [-4.448, -7.458, 21.746], [-8.677, -4.067, 22.6], [-1.506, -0.95, 22.664], [-7.183, -6.882, 22.708]]}, "structure_relaxed_in_r2scan": {"lattice_angstrom": [[-8.716, 0.0, 0.0], [-4.358, -8.716, 0.0], [-4.553, -1.632, 40.016]], "species": ["Sc", "Sc", "Sc", "Ag", "Ag", "Ag", "Sc", "Sc", "Ag", "Ag", "Ag", "Sc", "Sb", "Sc", "Sb", "Sb", "Sb", "Sc", "Sc", "Sc", "Sc", "Al", "Al", "Al", "Al", "Sb", "Sb", "Sb", "Sb", "Ga", "Ga", "Ga", "Ga", "Sb", "Sb", "Sb", "Sb", "Al", "Al", "Al", "Al", "Sb", "Sb", "Sb", "Sb", "Ga", "Ga", "Ga", "Ga", "Sb", "Sb", "Sb", "Sb", "Al", "Al", "Al", "Al", "Sb", "Sb", "Sb", "Sb", "Ga", "Ga", "Ga", "Ga", "Sb", "Sb", "Sb", "Sb", "Al", "Al", "Al", "Al", "Sb", "Sb", "Sb", "Sb", "Sc", "Ga", "Ga", "Ga", "Ga", "Sc", "Sc", "Sc", "Sb", "Sb", "Sc", "Sb", "Sb", "Ag", "Ag", "Ag", "Sc", "Sc", "Sc", "Ag", "Ag", "Ag", "Sc", "Sc", "Sc", "Ag", "Ag", "Ag", "Sc", "Sc", "Sc", "Ag", "Ag", "Ag", "Sc", "Sc", "Sc", "Ag", "Ag", "Ag", "Sc", "Sc", "Sc", "Ag", "Ag", "Ag"], "cartesian_positions_angstrom": [[-4.331, -7.493, -17.38], [-5.76, -4.648, -17.027], [-7.018, -1.703, -17.012], [-8.688, -3.889, -16.13], [-1.177, -1.056, -16.037], [-7.131, -7.03, -15.891], [-2.594, -3.418, -15.033], [-4.362, -0.666, -15.036], [-11.844, -8.39, -15.033], [-4.396, -5.964, -14.943], [-5.444, -3.236, -14.691], [-9.986, -6.355, -14.754], [-7.666, -4.94, -13.672], [-7.746, -2.038, -13.711], [-1.864, -1.172, -13.18], [-3.202, -5.072, -12.586], [-10.3, -8.712, -12.514], [-4.456, -7.765, -11.985], [-4.283, -2.446, -12.089], [-7.715, -7.446, -12.115], [-9.582, -3.633, -11.632], [-5.909, -5.297, -11.305], [-6.852, -2.78, -11.02], [-10.583, -6.586, -10.746], [-2.28, -0.894, -10.407], [-8.296, -6.442, -9.355], [-4.163, -6.54, -9.26], [-4.545, -2.075, -9.244], [-8.802, -2.108, -9.19], [-8.743, -4.346, -7.699], [-4.334, -4.29, -7.731], [-4.374, 0.127, -7.717], [0.014, 0.09, -7.646], [-2.179, -4.358, -6.152], [-6.537, -4.358, -6.152], [-6.537, 0.0, -6.152], [-2.179, 0.0, -6.152], [-10.896, -6.537, -4.608], [-6.537, -6.537, -4.608], [-6.537, -2.179, -4.608], [-2.179, -2.179, -4.608], [-8.716, -6.537, -3.064], [-4.358, -6.537, -3.064], [-4.358, -2.179, -3.064], [-8.716, -2.179, -3.064], [-8.716, -4.358, -1.532], [-4.358, -4.358, -1.532], [-4.358, 0.0, -1.532], [0.0, 0.0, -1.532], [-2.179, -4.358, 0.0], [-6.537, -4.358, 0.0], [-6.537, 0.0, 0.0], [-2.179, 0.0, 0.0], [-10.896, -6.537, 1.544], [-6.537, -6.537, 1.544], [-6.537, -2.179, 1.544], [-2.179, -2.179, 1.544], [-8.716, -6.537, 3.088], [-4.358, -6.537, 3.088], [-4.358, -2.179, 3.088], [-8.716, -2.179, 3.088], [-8.716, -4.358, 4.62], [-4.358, -4.358, 4.62], [-4.358, 0.0, 4.62], [0.0, 0.0, 4.62], [-2.179, -4.358, 6.152], [-6.537, -4.358, 6.152], [-6.537, 0.0, 6.152], [-2.179, 0.0, 6.152], [-11.009, -6.56, 7.735], [-6.436, -6.503, 7.678], [-6.512, -2.169, 7.735], [-2.289, -2.21, 7.637], [-8.694, -6.518, 9.126], [-8.803, -2.278, 9.185], [-4.355, -2.461, 9.326], [-4.392, -6.392, 9.437], [-2.273, -0.095, 9.776], [-5.354, -0.126, 10.397], [-12.181, -8.712, 10.413], [-8.476, -4.388, 10.82], [-6.124, -4.625, 11.671], [-8.625, -6.914, 12.158], [-4.294, -2.277, 12.25], [-8.473, -1.937, 12.358], [-6.539, -8.897, 12.634], [-10.686, -4.592, 12.608], [-4.317, -6.672, 12.587], [-10.742, -8.775, 13.358], [-5.698, -3.996, 14.3], [-6.983, -6.636, 14.572], [-8.686, -3.8, 14.794], [-1.038, -1.122, 14.962], [-4.05, -0.369, 15.116], [-10.14, -6.358, 15.089], [-2.811, -3.37, 15.203], [-4.256, -5.94, 15.819], [-11.635, -8.641, 16.113], [-5.79, -2.429, 16.54], [-7.136, -5.074, 16.9], [-5.758, -7.977, 17.104], [-8.724, -2.192, 17.277], [-8.687, -7.42, 17.531], [-9.998, -4.652, 17.473], [-3.055, -1.51, 17.531], [-11.626, -6.799, 18.266], [-4.205, -3.955, 18.29], [-5.731, -0.873, 18.719], [-5.698, -6.166, 19.346], [-7.005, -3.403, 19.266], [-8.646, -0.311, 19.461], [-8.696, -5.734, 20.037], [-1.396, -2.807, 20.108], [-7.154, -8.583, 20.013], [-3.085, -5.116, 20.711], [-4.223, -2.396, 20.623], [-10.605, -7.817, 20.738], [-5.862, -4.441, 21.695], [-7.443, -1.616, 21.764], [-4.499, -7.394, 21.761], [-8.62, -4.072, 22.62], [-1.524, -0.866, 22.711], [-7.19, -6.816, 22.707]]}}], "notes_on_the_results": {"notes": ["in cells 1 and 4 the two interfaces together are rich in the semiconductor's anions, as the search could choose among a face's endings and add atoms; a real contact with fewer to draw on could have another barrier", "at electron barriers under 0.15 eV the Fermi level is inside r²SCAN's own conduction band, whose electrons may hold the barrier up", "in all of its cells the two crystals have mixed, so the interface isn't abrupt: the barrier there is that of the mixed layer found, and not of the contact's own crystal and face, and the interface energy includes the heat of that reaction, as far as this thin cell and short search let it go", "the search could add or remove atoms at the chemical potentials given, as if from a reservoir, and the interface energy includes what that gained; had the two crystals been their only source, with pure elements left over or the alloy's proportions shifted, the same cells would give 0.05 J/m², or less if those elements reacted in turn", "along (001) this ordered alloy is a stack of pure planes, and the search tried only three of each face's four endings, so which parent compound's layer meets the contact, and a surplus of up to a plane, may come from that limit or from only a slight preference"]}, "run_times": ["structure search with the learned potential PET-MAD, 4 runs (123 to 161 atoms): 638 to 724 s each on 16 vCPUs (AMD EPYC).", "r²SCAN relaxation in our DFT code, 4 runs (123 to 161 atoms): 216 to 461 s each on 16 vCPUs (AMD EPYC, Intel Xeon).", "r²SCAN single point in our DFT code (161 atoms): 1,272 s on 60 vCPUs (Intel Xeon).", "r²SCAN single point in our DFT code, 2 runs (154 atoms): 214 to 222 s each on 60 vCPUs (AMD EPYC, Intel Xeon).", "r²SCAN single point in our DFT code (123 atoms): 307 s on 16 vCPUs (AMD EPYC)."]}